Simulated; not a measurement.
{"formula": "Pd15CuIn4", "space_group": "P4/mmm", "property": "electric field gradients and quadrupole couplings", "method": {"name": "r²SCAN", "program": "our DFT code", "known_error": "In our tests on 74 crystals, 83 quadrupole couplings of various elements lay typically 10% from the measured ones, and within 25% four times in five, though small ones can be far off."}, "notes": ["The gradients are for atoms at rest. Vzz is the tensor's principal value of largest size. A coupling is the size of eQVzz/h, for the isotope's tabulated quadrupole moment Q (Stone, IAEA, INDC(NDS)-0833, 2021). A site's number counts its element's sites in the structure's order.", "Spin–orbit coupling is left out, which can move the gradients at and beside In. In our tests it moved some heavy elements' by next to nothing, and Bi's in Bi₂Se₃ by over half."], "caution": "Some of these results are doubtful; see the notes after them.", "structure": {"cell": {"a": 3.99, "c": 19.622}, "sites": [["Pd", "1a", 0, 0, 0], ["Pd", "2e", 0, 0.5, 0.5], ["Pd", "2g", 0, 0, 0.1928], ["Pd", "2g", 0, 0, 0.3972], ["Pd", "4i", 0, 0.5, 0.0925], ["Pd", "4i", 0, 0.5, 0.2952], ["Cu", "1c", 0.5, 0.5, 0], ["In", "2h", 0.5, 0.5, 0.1943], ["In", "2h", 0.5, 0.5, 0.3981]], "relaxed_in": "r²SCAN", "starting_structure": "a calculated one from the Alexandria database"}, "values": {"sites": {"Pd1": {"Vzz_1e21_V_per_m2": 2.28, "asymmetry": 0.0, "isotope": "105Pd", "quadrupole_coupling_size_MHz": 36.4, "highest_NQR_line_MHz": 10.9}, "Pd2": {"Vzz_1e21_V_per_m2": -4.34, "asymmetry": 0.18, "isotope": "105Pd", "quadrupole_coupling_size_MHz": 69.3, "highest_NQR_line_MHz": 20.7}, "Pd3": {"Vzz_1e21_V_per_m2": -3.73, "asymmetry": 0.0, "isotope": "105Pd", "quadrupole_coupling_size_MHz": 59.5, "highest_NQR_line_MHz": 17.8}, "Pd4": {"Vzz_1e21_V_per_m2": -4.86, "asymmetry": 0.0, "isotope": "105Pd", "quadrupole_coupling_size_MHz": 77.6, "highest_NQR_line_MHz": 23.3}, "Pd5": {"Vzz_1e21_V_per_m2": 2.33, "asymmetry": 0.66, "isotope": "105Pd", "quadrupole_coupling_size_MHz": 37.2, "highest_NQR_line_MHz": 10.4}, "Pd6": {"Vzz_1e21_V_per_m2": -4.68, "asymmetry": 0.06, "isotope": "105Pd", "quadrupole_coupling_size_MHz": 74.7, "highest_NQR_line_MHz": 22.4}, "Cu": {"Vzz_1e21_V_per_m2": 0.18, "asymmetry": 0.0, "Vzz_axis": "along c", "isotope": "63Cu", "quadrupole_coupling_size_MHz": 0.96, "highest_NQR_line_MHz": 0.48}, "In1": {"Vzz_1e21_V_per_m2": -0.53, "asymmetry": 0.0, "isotope": "115In", "quadrupole_coupling_size_MHz": 9.81, "highest_NQR_line_MHz": 1.64}, "In2": {"Vzz_1e21_V_per_m2": null}}}, "ground_state": {"method": "r²SCAN", "program": "our DFT code", "energy_above_hull_meV_per_atom": 33, "magnetic_order": "none"}, "notes_on_the_results": {"notes": ["In 10²¹ V/m², Vzz comes out as +0.16 (asymmetry 0.00) at In2. That isn't given as a value, since it changes much with the k-points.", "At Cu, a coarser mesh of k-points changes the gradient by 9%.", "By Löwdin's projections, Cu's d orbitals hold 9.75 electrons, and dxy + dx²−y² − (dxz + dyz)/2 − dz² is 0.00, with z along the axis of Vzz. These counts move charge from anions to cations, so they compare only between sites with like neighbours, and to about 0.03 electron. A positive imbalance makes Vzz more positive, but uneven p orbitals, which aren't counted, often outweigh it.", "The gradient at Pd1, Pd2, Pd3, Pd4, Pd5 and Pd6 is what is left of large parts that cancel. In our repeats of gradients over 0.3 × 10²¹ V/m² that passed our other checks, our DFT code's and VASP's sizes differed by over a quarter at 3 of 36 sites of Pd and 12 of 55 of Pt.", "At Pd1, Pd2, Pd3, Pd4, Pd5, Pd6 and In1, a coarser mesh of k-points may change the gradient by up to a quarter, or by 0.04 × 10²¹ V/m² where it is small."]}, "run_times": {"this_property": ["Our DFT code, r²SCAN single point with electric field gradients, 2 runs (20 atoms): 23 s (324 k-points) and 64 s (676 k-points) on 16 vCPUs (Intel Xeon).", "Our DFT code, r²SCAN single point (20 atoms, 676 k-points): 85 s on 16 vCPUs (Intel Xeon).", "Together these used 46 vCPU-minutes."]}}